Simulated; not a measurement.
{"formula": "Hf2N2S", "space_group": "Immm", "property": "doping limits", "method": {"name": "r²SCAN supercells of the charged native defects, at one k-point, corrected for their size, and set against HSE06's band edges", "program": "VASP 6.6.1, with our DFT code for the band edges and the permittivity, and pydefect 0.10.1 for the correction", "known_error": "Where two crystals' limits differed by 0.75 eV or more, the one with the lower value had reached the higher measured carrier density in 26 of 26 p-type pairs, mostly against three oxides, and 36 of 47 n-type ones, and in wide gaps the limits can be too hopeful by 0.7 eV or more."}, "notes": ["The limits are from vacancies of Hf, N and S; interstitial Hf, N and S; the antisites N on Hf, S on N, S on Hf, Hf on N, Hf on S and N on S. Net charges are in brackets, with any spin. With its electrons paired, each is taken at its usual charges, or, if it has none, at growing charges of both signs, up to one that is too great for it, and beyond 4 only as far as its ions' full charges lead. Unpaired electrons are tried where one of those states has a level for them. A listed state needn't be the defect's stable one anywhere in the gap, and at a high charge may include carriers that the host traps beside it. The supercell has 60 atoms, and its images lie 10.7 Å apart. There, at one mean-value k-point, away from Γ, VASP relaxed 129 defect structures with PBEsol, and then, with r²SCAN, each defect's best at each charge that it held. A relaxation stops, often at its first step in the second functional, once it is predicted to gain under 4 meV more in the first or 8 meV in the second, and that gain is counted. One that runs out of steps may have up to 50 meV left. The size correction (after Kumagai and Oba) uses a static permittivity of 11 to 45 by axis.", "A limit is the Fermi level at which the first of these native defects costs nothing, and says nothing of whether a dopant dissolves or is shallow.", "The remaining notes are on the crystal's structure and ground state.", "A real form can lie above another if it is made at high pressure or temperature. DFT can also misrank two forms, as r²SCAN puts rutile above anatase, and hcp Co above bcc.", "The gap in r²SCAN is typically 20 to 30% too narrow, by our tests."], "caution": "The crystal's structure or ground state is in some doubt; see the notes after the results.", "structure": {"cell": {"a": 3.504, "b": 4.13, "c": 11.454}, "sites": [["Hf", "4i", 0, 0, 0.174], ["N", "4j", 0.5, 0, 0.2786], ["S", "2b", 0, 0.5, 0.5]], "relaxed_in": "r²SCAN", "starting_structure": "a calculated one from the Materials Project"}, "values": {"host_band_gap_eV": 3.2, "p_type_limit_above_valence_band_eV": 0.47, "n_type_limit_below_conduction_band_eV": -0.07, "growth_for_these_limits": "the best for each doping"}, "ground_state": {"method": "r²SCAN", "program": "our DFT code", "energy_above_hull_meV_per_atom": 44, "magnetic_order": "none"}, "notes_on_the_results": {"notes": ["Aligned by the mean electrostatic potential, HSE06's valence-band top lies 0.43 eV below r²SCAN's, and its conduction-band bottom 0.27 eV above r²SCAN's, whose gap is 2.51 eV with the supercell's settings. These values leave out spin–orbit coupling, which hardly changes the ground state's gap. HSE06 can make a gap this wide too narrow, and both limits too hopeful. In our tests the limits were up to 0.7 eV too hopeful in main-group oxides and nitrides, and the gaps fell shortest in salts, while those of titanates and a tantalate were about right. The chemical potentials are bounded by the crystal's competing phases, calculated in our DFT code with r²SCAN at 0 K, and by N₂ at 1000 K and 1 bar, with free energies from CODATA and the NIST-JANAF tables. Any lower form of its own formula is ignored.", "p-type limit: 0.47 eV, counted from the valence-band top into the gap. With the Fermi level there, interstitial Hf (4+) costs nothing. This is in the growth that favours p-type doping most, with chemical potentials, counted from the elements at 0 K, of −3.33 eV for Hf, −1.03 eV for N and −1.04 eV for S, in equilibrium with N₂ gas at 1000 K and 1 bar and solid HfS₂ from the Materials Project.", "In that growth, with the Fermi level at the valence-band top, the formation energies, in the order in which the donors would pin it, are −1.89 eV for interstitial Hf (4+), −1.36 eV for the N vacancy (3+), −0.90 eV for interstitial Hf (3+, spin 1/2), −1.37 eV for Hf on N (6+, spin 1/2), −0.45 eV for the N vacancy (2+, spin 1/2), −0.19 eV for S on N (+), −0.79 eV for Hf on N (7+), −0.12 eV for Hf on S (6+), 0.23 eV for Hf on N (4+, spin 1/2), 0.57 eV for Hf on S (5+, spin 1/2), 1.24 eV for Hf on N (5+), 0.54 eV for the S vacancy (2+), 1.34 eV for Hf on S (4+, spin 1), 1.96 eV for Hf on N (3+), 2.14 eV for interstitial N (3+), 0.78 eV for the N vacancy (+), 2.53 eV for Hf on S (3+, spin 1/2), 2.66 eV for interstitial N (2+, spin 1/2), 3.25 eV for Hf on N (2+, spin 1/2), 1.82 eV for the S vacancy (+, spin 1/2), 5.16 eV for Hf on S (2+), 5.23 eV for S on Hf (2+), 3.28 eV for interstitial N (+), 7.33 eV for N on Hf (2+, spin 1/2), 5.82 eV for Hf on N (+), 7.03 eV for Hf on S (+, spin 1/2) and 7.33 eV for N on Hf (+). Where a defect costs more at a greater charge, by these energies it never takes that charge with the Fermi level in the gap. Interstitial Hf (4+) has 2 N at 2.20 Å and 4 S at 2.57 Å.", "n-type limit: −0.07 eV, counted from the conduction-band bottom into the gap, and so inside the band. Only with the Fermi level there would the Hf vacancy (4−) cost nothing. In a gap this wide, the error in that edge leaves it open whether n-type doping is hindered. This is in the growth that favours n-type doping most, with chemical potentials, counted from the elements at 0 K, of −1.29 eV for Hf, −2.55 eV for N and −2.09 eV for S, in equilibrium with solid HfN from OQMD and solid HfS from the Materials Project. The limit depends on how stable solid HfN really is, for which only a predicted structure was used.", "In that growth, with the Fermi level at the conduction-band bottom, the formation energies, in the order in which the acceptors would pin it, are 0.30 eV for the Hf vacancy (4−), 0.26 eV for interstitial S (2−), 1.43 eV for S on Hf (6−), 1.80 eV for the N vacancy (4−, spin 1/2), 1.56 eV for the N vacancy (3−), 1.30 eV for N on S (2−, spin 1/2), 2.28 eV for interstitial N (3−), 1.54 eV for the N vacancy (2−, spin 1/2), 4.22 eV for N on Hf (5−), 2.75 eV for the Hf vacancy (3−, spin 1/2), 4.81 eV for Hf on S (5−, spin 1/2), 4.03 eV for S on Hf (4−), 4.52 eV for Hf on S (4−, spin 1), 4.82 eV for N on Hf (4−, spin 1/2), 4.95 eV for Hf on N (4−, spin 1/2), 2.57 eV for the S vacancy (2−), 4.23 eV for Hf on N (3−, spin 1), 1.50 eV for N on S (−), 4.69 eV for Hf on S (3−, spin 1/2), 1.71 eV for the N vacancy (−, spin 1), 5.56 eV for S on Hf (3−, spin 1/2), 3.76 eV for interstitial N (2−, spin 1/2), 4.27 eV for Hf on N (2−, spin 1/2), 2.27 eV for the S vacancy (−, spin 1/2), 2.48 eV for interstitial S (−, spin 1/2), 7.52 eV for N on Hf (3−), 5.67 eV for Hf on S (2−), 2.91 eV for interstitial N (−), 6.23 eV for S on Hf (2−), 8.50 eV for N on Hf (2−, spin 1/2), 5.47 eV for Hf on S (−, spin 1/2), 5.62 eV for Hf on N (−), 7.43 eV for S on Hf (−, spin 1/2) and 9.81 eV for N on Hf (−). Where a defect costs more at a greater charge, by these energies it never takes that charge with the Fermi level in the gap. Around the Hf vacancy (4−), its 4 nearest N (at first 2.13 Å away) move about 0.2 Å outwards.", "N on Hf (3+), S on Hf (4+), S on Hf (+) and S on Hf (3+) are left out, since each doesn't hold that charge here, and takes electrons from the valence band or from distant atoms. N on Hf (7−), N on Hf (6−) and S on Hf (5−) are left out, since each doesn't hold that charge here, and gives electrons to the conduction band or to distant atoms. Whether a defect holds a charge was tested only in PBEsol or r²SCAN, so a state that is left out might be held with the Fermi level between r²SCAN's band edge and HSE06's. The n-type limit lies beyond r²SCAN's own band edge, so such a state could pin the Fermi level sooner. A hole or an electron in a wide orbital that is made of a band's own states is taken to move with that band's edge from r²SCAN to HSE06. The formation energies above include that change, which is 0.53 eV for the S vacancy (2−), 0.43 eV for S on Hf (3−, spin 1/2), 0.27 eV for Hf on N (3−, spin 1), 0.27 eV for Hf on N (2−, spin 1/2), 0.80 eV for Hf on N (4−, spin 1/2), 0.53 eV for Hf on S (2−), 0.27 eV for Hf on S (−, spin 1/2) and 0.27 eV for Hf on S (5−, spin 1/2).", "The remaining notes are on the crystal's structure and ground state.", "The crystal lies 44 meV per atom above another structure of this formula, one built by analogy with a form of Zr₂N₂S, in space group P6_3/mmc."]}, "run_times": {"this_property": ["Our DFT code, r²SCAN single point (5 atoms, 144 k-points): 6 s on 4 vCPUs (AMD EPYC).", "Our DFT code, HSE06 single point with band energies (5 atoms, 144 k-points, bands at 3 k-points): 44 s on 16 vCPUs (AMD EPYC).", "Our DFT code, r²SCAN single point with band energies (5 atoms, 243 k-points, bands at 4 k-points): 6 s on 4 vCPUs (AMD EPYC).", "Our DFT code, r²SCAN DFPT Γ-point phonons, permittivity and Born charges with their ground state (5 atoms, 200 k-points, further k-points of its own for the field's response): 25 s on 16 vCPUs (AMD EPYC).", "pydefect, finite-size charge corrections, 204 runs: 2 to 7 s each on 4 vCPUs, summing to 8.8 min.", "Its runs, timed or not, include those on the perfect crystal, and any on an element, but not those behind its hull of competing phases."]}}